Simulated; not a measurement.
{"material": "amorphous Co₅₅Fe₃₁B₁₄", "nominal_atomic_percent": {"B": 14.0, "Co": 55.0, "Fe": 31.0}, "how_its_cells_were_made": "The learned potential PET-OMat-S 1.0 cooled 4 melts of about 100 atoms (starting temperature 2600 to 2800 K) at 71 to 76 K/ps, with its pressure corrected to DFT's, to 45% of their starting temperature, and then to 300 K in a few ps. VASP, in r²SCAN at one k-point, with collinear spin from a ferromagnetic start, then relaxed each glass's atoms and volume at 0 K. So fast a quench leaves more disorder than a real glass has, and the composition may really crystallise or unmix.", "cell": "Number 3 of 4. One cell's values scatter about the glass's.", "atoms_in_the_cell": {"B": 14, "Co": 54, "Fe": 31}, "structure": {"method": "A learned potential's quench, relaxed in r²SCAN by VASP.", "cubic_cell_side_angstrom": 10.144, "positions_angstrom": {"B": [[7.78, 3.04, 6.51], [3.97, 7.03, 4.09], [0.15, 5.36, 0.57], [8.6, 8.18, 5.44], [6.84, 9.6, 0.5], [7.87, 7.62, 3.93], [7.43, 6.28, 0.75], [3.8, 3.12, 6.36], [2.27, 5.59, 8.93], [0.62, 3.77, 6.91], [7.35, 3.83, 2.69], [2.08, 0.78, 4.68], [4.76, 9.56, 5.27], [1.03, 6.47, 4.32]], "Co": [[7.21, 8.61, 7.27], [4.78, 4.11, 8.03], [9.54, 2.02, 10.11], [7.15, 6.62, 5.91], [3.51, 6.5, 7.62], [4.73, 8.77, 3.23], [8.54, 4.37, 0.91], [2.88, 9.07, 4.86], [6.5, 5.24, 9.45], [5.74, 0.21, 6.83], [5.42, 0.3, 9.23], [3.42, 1.76, 0.71], [5.5, 0.92, 4.18], [2.81, 10.04, 9.36], [5.75, 6.8, 7.91], [1.61, 2.06, 8.94], [7.27, 1.59, 0.57], [6.72, 4.7, 7.14], [0.5, 5.58, 2.59], [4.89, 7.67, 5.79], [0.59, 8.31, 5.24], [6.51, 2.09, 7.9], [6.94, 8.02, 1.95], [2.51, 4.16, 7.44], [9.21, 7.01, 0.92], [0.71, 6.75, 9.26], [8.68, 5.85, 8.98], [0.97, 8.56, 0.77], [8.88, 9.7, 4.03], [9.26, 7.2, 7.11], [1.18, 4.53, 5.02], [7.53, 2.25, 3.94], [0.16, 0.88, 5.13], [3.75, 1.06, 5.79], [7.48, 4.47, 4.85], [5.97, 6.68, 3.84], [9.29, 6.2, 4.8], [3.89, 1.83, 8.07], [7.14, 7.82, 9.61], [9.37, 3.86, 3.23], [2.89, 7.64, 9.67], [1.06, 9.9, 3.13], [6.7, 9.02, 4.83], [1.48, 8.29, 7.58], [9.47, 9.6, 6.87], [4.29, 5.71, 9.87], [2.59, 6.81, 5.51], [9.24, 8.4, 9.05], [3.35, 0.93, 3.1], [1.26, 0.93, 1.15], [3.77, 4.0, 1.78], [2.14, 5.83, 0.95], [3.6, 3.06, 4.31], [0.96, 3.45, 1.15]], "Fe": [[4.23, 6.65, 1.98], [7.14, 0.15, 2.68], [0.4, 4.21, 8.98], [3.05, 9.27, 1.5], [2.82, 5.25, 3.53], [5.74, 2.77, 5.72], [5.57, 2.46, 2.4], [1.44, 2.57, 3.35], [7.8, 0.9, 5.96], [9.38, 1.63, 2.43], [2.96, 3.79, 9.74], [4.53, 5.24, 5.78], [9.52, 2.96, 5.29], [1.82, 2.45, 5.99], [1.04, 5.92, 7.01], [9.01, 4.77, 6.85], [8.99, 9.67, 1.08], [9.81, 7.83, 2.99], [5.98, 5.0, 1.49], [5.15, 0.36, 1.45], [2.15, 7.64, 3.02], [9.59, 2.02, 7.53], [7.93, 0.31, 8.79], [8.03, 3.43, 8.89], [5.45, 4.44, 3.66], [3.85, 9.01, 7.5], [1.72, 0.31, 6.93], [0.41, 0.08, 9.1], [5.39, 2.99, 10.04], [7.97, 5.86, 2.8], [4.99, 8.31, 0.26]]}}, "density": {"method": "The volume that VASP's r²SCAN gave after the learned potential's quench.", "known_error": "Against 31 measured amorphous metals it was 3% high on average, and its root-mean-square error in a change was 9%.", "g_per_cm3": 8.06}}